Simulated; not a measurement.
{"series": "SiH2OCH3* → SiHOCH3* + H*, on the clean faces of conductors", "what_changes": "the face", "about": "These values are gathered from the members' own records, and the series may have further members that aren't given here. A pair of members is compared in the methods that have both. The methods disagree on it if two put it in opposite orders, each by more than any stated margin, and it's otherwise too close to tell if one is within that margin. Signs are counted likewise. A percentage is null where the mean size is within the margin. Agreement between methods doesn't show that they're right.", "quantities": [{"quantity": "the reaction's energy, in eV", "methods_and_checks": ["Plane-wave PAW DFT. rev-vdW-DF2 made the structures and vibrations, from starts that learned potentials proposed, and r²SCAN+rVV10, optB88-vdW and RPBE are single points on those structures. optB88-vdW is close kin to rev-vdW-DF2, so their agreement shows little, and RPBE has no dispersion, so it binds large fragments too weakly. A star marks what is adsorbed. Each fragment is alone in its cell on a clean face, where a film that grows is crowded and rough. Energies are electronic, with no zero-point energy unless they say so. Against 9 binding energies of H, O and small molecules on Ru, Rh and Ir, derived from measurements, the mean absolute error was 0.33 eV (29% of the mean size) in rev-vdW-DF2, 0.49 (43%) in r²SCAN+rVV10, 0.33 (29%) in optB88-vdW and 0.29 (25%) in RPBE. In rev-vdW-DF2, all of them were too strong. RPBE's error is mostly that of NH₃ and two alkanes, which it binds too weakly or not at all. In rev-vdW-DF2, 7 differences between them of over 0.2 eV (0.61 on average) were 25% off, and 100% had the right sign. So rev-vdW-DF2 missed our pass mark (0.2 eV and 25%, with differences under 50% off and 85% right in sign). Trends between faces are barely tested. No measured case had a halogen, a precursor or a large ligand, or was on Mo or a compound."], "members": [{"member": "HfSi(210)", "rev-vdW-DF2": 0.1, "r²SCAN+rVV10": 0.17, "optB88-vdW": 0.11, "RPBE": 0.14}, {"member": "NbSi₂(10-12)", "note": "SiH2OCH3* moves an atom of the slab by 1.21 Å, so it doesn't simply lie on the face as that was cut. SiHOCH3* moves an atom of the slab by 1.12 Å, so it doesn't simply lie on the face as that was cut.", "rev-vdW-DF2": -0.22, "r²SCAN+rVV10": -0.27, "optB88-vdW": -0.17, "RPBE": -0.29}, {"member": "TaSi₂(10-12)", "note": "SiH2OCH3* moves an atom of the slab by 1.19 Å, so it doesn't simply lie on the face as that was cut. SiHOCH3* moves an atom of the slab by 1.13 Å, so it doesn't simply lie on the face as that was cut.", "rev-vdW-DF2": -0.08, "r²SCAN+rVV10": -0.14, "optB88-vdW": -0.04, "RPBE": -0.15}, {"member": "ZrSi₂(021)", "rev-vdW-DF2": -0.09, "r²SCAN+rVV10": -0.17, "optB88-vdW": 0.0, "RPBE": 0.0}], "agreement": {"margin": 0.05, "all methods but RPBE": {"on_each_member's_sign": {"agree": 2, "disagree": 0, "too_close_to_tell": 2}, "on_each_pair's_order": {"agree": 5, "disagree": 0, "too_close_to_tell": 1}}, "all methods": {"on_each_member's_sign": {"agree": 2, "disagree": 0, "too_close_to_tell": 2}, "on_each_pair's_order": {"agree": 5, "disagree": 0, "too_close_to_tell": 1}}, "r²SCAN+rVV10 against rev-vdW-DF2": {"on_each_member's_sign": {"agree": 4, "disagree": 0}, "on_each_pair's_order": {"agree": 5, "disagree": 0, "too_close_to_tell": 1}, "mean_difference": -0.03, "mean_absolute_difference_as_percent_of_the_mean_size": 53.1, "mean_absolute_difference_in_changes_between_members_as_percent_of_their_mean_size": 47.4}, "optB88-vdW against rev-vdW-DF2": {"on_each_member's_sign": {"agree": 2, "disagree": 0, "too_close_to_tell": 2}, "on_each_pair's_order": {"agree": 5, "disagree": 0, "too_close_to_tell": 1}, "mean_difference": 0.0475, "mean_absolute_difference_as_percent_of_the_mean_size": 38.8, "mean_absolute_difference_in_changes_between_members_as_percent_of_their_mean_size": 25.8}, "RPBE against rev-vdW-DF2": {"on_each_member's_sign": {"agree": 3, "disagree": 0, "too_close_to_tell": 1}, "on_each_pair's_order": {"agree": 5, "disagree": 0, "too_close_to_tell": 1}, "mean_difference": -0.0025, "mean_absolute_difference_as_percent_of_the_mean_size": 55.1, "mean_absolute_difference_in_changes_between_members_as_percent_of_their_mean_size": 60.8}}}, {"quantity": "the barrier, as the rise from the reactants to the highest of them, the top and the products, in eV", "methods_and_checks": ["Plane-wave PAW DFT. rev-vdW-DF2 made the structures and vibrations, from starts that learned potentials proposed, and r²SCAN+rVV10, optB88-vdW and RPBE are single points on those structures. optB88-vdW is close kin to rev-vdW-DF2, so their agreement shows little, and RPBE has no dispersion, so it binds large fragments too weakly. A star marks what is adsorbed. Each fragment is alone in its cell on a clean face, where a film that grows is crowded and rough. Energies are electronic, with no zero-point energy unless they say so. Against 15 barriers of small molecules on Ru, Rh, Ir and NiAl, derived from measurements (three are those of functionals that match molecular beams, one of them RPBE), the mean absolute error was 0.41 eV (46% of the mean size) in rev-vdW-DF2, 0.50 (55%) in r²SCAN+rVV10, 0.35 (39%) in optB88-vdW and 0.16 (18%) in RPBE. On average rev-vdW-DF2 put the 7 from the gas 0.56 eV (77%) too low, the 5 splittings on the surface 0.29 eV (31%) too low and the 3 recombinations 0.28 eV (22%) too high. In rev-vdW-DF2, 29 differences between them of over 0.2 eV (0.87 on average) were 58% off, and 86% had the right sign. So rev-vdW-DF2 missed our pass mark (0.2 eV and 25%, with differences under 50% off and 85% right in sign). RPBE met it. Trends between faces are barely tested. No measured case had a halogen, a precursor or a large ligand, or was on Mo or a silicide."], "members": [{"member": "HfSi(210)", "rev-vdW-DF2": 0.28, "r²SCAN+rVV10": 0.34, "optB88-vdW": 0.31, "RPBE": 0.3}, {"member": "NbSi₂(10-12)", "note": "SiH2OCH3* moves an atom of the slab by 1.21 Å, so it doesn't simply lie on the face as that was cut. SiHOCH3* moves an atom of the slab by 1.12 Å, so it doesn't simply lie on the face as that was cut. The top moves an atom of the slab by 1.12 Å, so it doesn't simply lie on the face as that was cut.", "rev-vdW-DF2": 0.35, "r²SCAN+rVV10": 0.41, "optB88-vdW": 0.38, "RPBE": 0.39}, {"member": "TaSi₂(10-12)", "note": "SiH2OCH3* moves an atom of the slab by 1.19 Å, so it doesn't simply lie on the face as that was cut. SiHOCH3* moves an atom of the slab by 1.13 Å, so it doesn't simply lie on the face as that was cut. The top moves an atom of the slab by 1.12 Å, so it doesn't simply lie on the face as that was cut.", "rev-vdW-DF2": 0.35, "r²SCAN+rVV10": 0.4, "optB88-vdW": 0.37, "RPBE": 0.38}, {"member": "ZrSi₂(021)", "rev-vdW-DF2": 0.51, "r²SCAN+rVV10": 0.54, "optB88-vdW": 0.62, "RPBE": 0.62}], "agreement": {"margin": 0.05, "all methods but RPBE": {"on_each_member's_sign": {"agree": 4, "disagree": 0}, "on_each_pair's_order": {"agree": 5, "disagree": 0, "too_close_to_tell": 1}}, "all methods": {"on_each_member's_sign": {"agree": 4, "disagree": 0}, "on_each_pair's_order": {"agree": 5, "disagree": 0, "too_close_to_tell": 1}}, "r²SCAN+rVV10 against rev-vdW-DF2": {"on_each_member's_sign": {"agree": 4, "disagree": 0}, "on_each_pair's_order": {"agree": 5, "disagree": 0, "too_close_to_tell": 1}, "mean_difference": 0.05, "mean_absolute_difference_as_percent_of_the_mean_size": 13.4, "mean_absolute_difference_in_changes_between_members_as_percent_of_their_mean_size": 14.5}, "optB88-vdW against rev-vdW-DF2": {"on_each_member's_sign": {"agree": 4, "disagree": 0}, "on_each_pair's_order": {"agree": 5, "disagree": 0, "too_close_to_tell": 1}, "mean_difference": 0.0475, "mean_absolute_difference_as_percent_of_the_mean_size": 12.8, "mean_absolute_difference_in_changes_between_members_as_percent_of_their_mean_size": 39.1}, "RPBE against rev-vdW-DF2": {"on_each_member's_sign": {"agree": 4, "disagree": 0}, "on_each_pair's_order": {"agree": 5, "disagree": 0, "too_close_to_tell": 1}, "mean_difference": 0.05, "mean_absolute_difference_as_percent_of_the_mean_size": 13.4, "mean_absolute_difference_in_changes_between_members_as_percent_of_their_mean_size": 40.6}}}]}